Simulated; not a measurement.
{"formula": "Ba2Y2Bi2S", "space_group": "I4/mmm", "property": "Bader charges", "method": {"name": "r²SCAN+rVV10, with Bader's analysis of the density", "program": "our DFT code", "known_error": "In our tests on over 100 crystals, our DFT code's and VASP's mean charges of an element differed by 0.01 e in the median, and by about 0.3 e at most, in perchlorates, where our DFT code's match a calculation with all the electrons."}, "notes": ["A Bader charge is not an oxidation state: in a salt it's usually smaller, and in an alloy it also counts how the atoms share the space.", "Our own script averages the atoms' charges, and gives any maximum of the density on a bond between two like atoms of a non-metal or metalloid to those atoms.", "Electrons between the atoms, as in an electride, count as an atom's unless the density has a maximum there.", "The values leave out spin–orbit coupling."], "values": {"mean_charges_e": {"Ba": 1.18, "Y": 1.59, "Bi": -1.89, "S": -1.76}, "mean_basin_volumes_Å3": {"Ba": 33.4, "Y": 17.7, "Bi": 56.2, "S": 26.2}}, "structure": {"cell": {"a": 5.196, "c": 17.837}, "sites": [["Ba", "4e", 0, 0, 0.174], ["Y", "4c", 0, 0.5, 0], ["Bi", "4e", 0, 0, 0.378], ["S", "2a", 0, 0, 0]], "relaxed_in": "r²SCAN+rVV10", "starting_structure": "a calculated one from the Alexandria database"}, "ground_state": {"method": "r²SCAN+rVV10", "program": "our DFT code", "energy_above_hull_meV_per_atom": 57, "magnetic_order": "none"}, "run_times": {"this_property": ["Our DFT code, r²SCAN+rVV10 single point with Bader charges (7 atoms, 392 k-points): 23 s on 4 vCPUs (AMD EPYC)."]}}